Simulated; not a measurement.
{"formula": "ThCrB4", "space_group": "Pbam", "property": "relaxed structure and formation energy", "method": {"name": "r²SCAN", "program": "our DFT code", "known_error": "On magnetic metals in our tests, it missed measured formation enthalpies by 0.08 eV per atom and volumes by 2% on average. Its competing phases and elements may have used one too. Put on one zero, their energies agreed within 0.13 meV per atom in nine of ten, but about one magnetic run in fifty ended in another state."}, "notes": ["A learned potential took the relaxation's first steps, and DFT finished it. No distortion of lower symmetry was looked for, except any that an order of spins or orbitals brings, so the crystal may be unstable against one.", "The values with spin–orbit coupling rest on a further run, with no atom moved and the spins started along c. All the others leave it out. In our tests on ThN and ThTe, the coupling raised the formation energy by 0.01 eV per atom in our DFT code, but by 0.06 and 0.03 in VASP.", "The hull is built from a list of measured and predicted phases of these elements, in the same method. Most of those were relaxed by a learned potential and then loosely by DFT, which in a few left the potential's cell as it was.", "In our tests the cohesive energies of 22 transition metals missed by 0.4 eV per atom on average, and a compound carries its elements' errors in proportion.", "In our tests the cohesive energies of Th to Cm missed by up to 1 eV per atom.", "The states at the Fermi level are averaged over about 0.1 eV.", "A label such as B1 counts that element's sites, in the structure's order.", "r²SCAN puts the magnetic metals Cr, Fe and Co too low in energy beside many of their compounds, so one that has been made can seem unstable, most of all where that element is among its competing phases. In our tests, the formation energies of CoSb, Co₂P, Zr₂Co, HfCo₂, FeGe, FeSi and Cr₃Si lay about 0.1 to 0.2 eV per atom above measured ones, but those of Pt's alloys with Cr or Fe (CrPt₃, FePt, FePt₃ and Fe₃Pt) lay about as far below.", "Thorium has no stable isotope, so this crystal is radioactive.", "r²SCAN can give a metal moments that are too large, or that the real one lacks, and can choose the wrong order."], "values": {"formation_energy_eV_per_atom": -0.569, "energy_above_hull_meV_per_atom": 0, "cohesive_energy_eV_per_atom": 6.27, "band_gap_eV": 0.0, "states_at_fermi_level_per_eV_per_atom": 0.22, "unenhanced_sommerfeld_coefficient_mJ_per_K2_per_mol_of_atoms": 0.52, "density_g_per_cm3": 8.43, "volume_Å3_per_atom": 10.75, "magnetic_order": "antiferromagnetic", "kind_of_order_is_decided_in_this_method": true, "net_moment_μB_per_formula_unit": 0.0, "formation_energy_with_spin_orbit_eV_per_atom": -0.57, "band_gap_with_spin_orbit_eV": 0.0, "states_at_fermi_level_with_spin_orbit_per_eV_per_atom": 0.22, "dimensions_of_bonding": 3, "is_polar": false, "nearest_neighbours_Å": {"B–B": 1.7, "Cr–B": 2.32, "Th–B": 2.72}, "neighbours": {"Th": "14 B at 2.72 to 2.83 Å, 4 Cr at 3.09 to 3.16 Å and 5 Th (2 at 3.62, 2 at 3.83 and 1 at 3.85 Å)", "Cr": "10 B at 2.32 to 2.38 Å, 1 Cr at 2.56 Å and 4 Th at 3.09 to 3.16 Å", "B1": "3 B (1 at 1.76, 1 at 1.84 and 1 at 1.94 Å), 2 Cr at 2.35 Å and 4 Th (2 at 2.78 and 2 at 2.83 Å)", "B2": "3 B (1 at 1.70, 1 at 1.75 and 1 at 1.76 Å), 4 Cr (2 at 2.37 and 2 at 2.38 Å) and 2 Th at 2.72 Å", "B3": "3 B (1 at 1.75, 1 at 1.82 and 1 at 1.89 Å), 2 Cr at 2.37 Å and 4 Th (2 at 2.79 and 2 at 2.82 Å)", "B4": "3 B (1 at 1.82, 1 at 1.84 and 1 at 1.94 Å), 2 Cr at 2.32 Å and 4 Th (2 at 2.80 and 2 at 2.83 Å)"}, "lowest_mixture_of_other_formulas": [{"formula": "ThCr2B6", "space_group": "Immm", "share_of_atoms": 0.75, "formation_energy_eV_per_atom": -0.555, "structure_is_from": "the Materials Project"}, {"formula": "ThB4", "space_group": "P4/mbm", "share_of_atoms": 0.208, "formation_energy_eV_per_atom": -0.652, "structure_is_from": "the Materials Project"}, {"formula": "Th", "share_of_atoms": 0.042}], "energy_above_that_mixture_meV_per_atom": -17}, "measured": ["Measured at an unlisted temperature: a = 6.057 Å, b = 11.712 Å and c = 3.640 Å (Konrad et al., Journal of Alloys and Compounds, 1996; COD 1511722). The relaxed volume is 0.1% smaller. In the measured cell, the relaxed fractional coordinates put every atom within 0.05 Å of its measured place. One Cr atom's nearest Cr in the measured crystal lies at 2.46 Å, and in the relaxed one those two lie 2.56 Å apart. Either the calculation or the measurement may be at fault, since published coordinates are often much less sure than the cell.", "Measured: volume 10.76 Å³/atom (diffraction)."], "structure": {"cell": {"a": 6.061, "b": 11.749, "c": 3.621}, "sites": [["Th", "4g", 0.1245, 0.1506, 0], ["Cr", "4g", 0.1287, 0.4135, 0], ["B", "4h", 0.0247, 0.6872, 0.5], ["B", "4h", 0.1104, 0.5445, 0.5], ["B", "4h", 0.1425, 0.967, 0.5], ["B", "4h", 0.2217, 0.8174, 0.5]], "relaxed_in": "r²SCAN", "before_relaxation": {"source": "a measured one from the Crystallography Open Database", "space_group": "Pbam", "cell": {"a": 6.057, "b": 11.712, "c": 3.64}, "sites": [["Th", "4g", 0.1228, 0.1512, 0], ["Cr", "4g", 0.1238, 0.4168, 0], ["B", "4h", 0.022, 0.6876, 0.5], ["B", "4h", 0.108, 0.5438, 0.5], ["B", "4h", 0.139, 0.9671, 0.5], ["B", "4h", 0.219, 0.817, 0.5]]}}, "notes_on_the_results": {"notes": ["The formation energy is relative to fcc Th, antiferromagnetic bcc Cr and α-rhombohedral B.", "An estimate puts this formula's other structure higher. It rests on a stored DFT result in our DFT code's r²SCAN. The nearest is in space group Cmmm, and is estimated to lie about 5 meV per atom higher.", "The relaxed crystal is itself among the listed phases, one from the Materials Project, and the Materials Project or the COD lists a sample in its space group."]}, "run_times": {"relaxation_and_ground_state": ["Our DFT code, r²SCAN single point, 19 runs: from 14 s (24 atoms, 180 k-points, light settings) to 5.7 min (24 atoms, 360 k-points, spin-polarised) on 4 vCPUs, summing to 23 min.", "Our DFT code, r²SCAN single point, 2 runs (spin-polarised, light settings): 3 s (24 atoms, 180 k-points) and 4 s (48 atoms, 108 k-points) on one H100 GPU.", "Our DFT code, r²SCAN single point, 4 runs (spin-polarised, light settings): from 12 s (24 atoms, 162 k-points) to 58 s (96 atoms, 60 k-points) on 16 vCPUs (AMD EPYC), summing to 2.6 min.", "Our DFT code, r²SCAN relaxation, 4 runs (spin-polarised): from 21 s (24 atoms, 162 k-points, 5 steps) to 77 s (48 atoms, 90 k-points, 7 steps) on 16 vCPUs (AMD EPYC), summing to 3.2 min.", "Our DFT code, r²SCAN relaxation, 2 runs (24 atoms, 7 steps): 47 s (162 k-points) and 2.6 min (150 k-points, spin-polarised) on 4 vCPUs.", "Our DFT code, r²SCAN single point (48 atoms, 108 k-points, spin-polarised, light settings): 3.2 min on 4 vCPUs (Intel Xeon Platinum 8488C).", "Our DFT code, r²SCAN single point (48 atoms, 96 k-points, spin-polarised, light settings): 10 s on one H100 GPU.", "Our DFT code, r²SCAN single point with band energies (24 atoms, 324 k-points, bands at 222 k-points, spin-polarised): 33 s on 16 vCPUs (AMD EPYC).", "Our DFT code, r²SCAN single point with density of states (24 atoms, 72 k-points, 576-point k-mesh for the density of states, spin-polarised): 4 s on one H100 GPU.", "Our DFT code, r²SCAN+SOC single point with density of states (24 atoms, 72 k-points, 576-point k-mesh for the density of states): 3.2 min on 16 vCPUs (AMD EPYC).", "Together these used 4.6 vCPU-hours and 21 s of an H100."]}}